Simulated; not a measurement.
{"formula": "C12H11BrN2O", "space_group": "P-1", "property": "Bader charges", "method": {"name": "r²SCAN+rVV10, with Bader's analysis of the density", "program": "our DFT code", "known_error": "In our tests on over 100 crystals, our DFT code's and VASP's mean charges of an element differed by 0.01 e in the median, and by about 0.3 e at most, in perchlorates, where our DFT code's match a calculation with all the electrons."}, "notes": ["Sites are numbered by element in the order of the structure's list, and are given only where an element's atoms differ by 0.05 e or more.", "A Bader charge is not an oxidation state: in a salt it's usually smaller, and in an alloy it also counts how the atoms share the space.", "Our own script averages the atoms' charges, and gives any maximum of the density on a bond between two like atoms of a non-metal or metalloid to those atoms.", "The remaining notes are on the crystal's structure and ground state.", "In a crystal of molecules, the gap in r²SCAN+rVV10 was typically 35 to 45% narrower than by G₀W₀ in our tests."], "structure": {"cell": {"a": 7.581, "b": 8.906, "c": 8.584, "alpha": 96.39, "beta": 108.57, "gamma": 89.74}, "sites": [["C", "2i", 0.0248, 0.2493, 0.0168], ["C", "2i", 0.0687, 0.1397, 0.892], ["C", "2i", 0.2072, 0.004, 0.7382], ["C", "2i", 0.2443, 0.1157, 0.8689], ["C", "2i", 0.2858, 0.293, 0.5302], ["C", "2i", 0.272, 0.8329, 0.5439], ["C", "2i", 0.3568, 0.4134, 0.652], ["C", "2i", 0.3347, 0.6324, 0.3507], ["C", "2i", 0.407, 0.2095, 0.4668], ["C", "2i", 0.4271, 0.1896, 0.9654], ["C", "2i", 0.402, 0.7533, 0.4749], ["C", "2i", 0.4546, 0.5478, 0.2864], ["H", "2i", 0.0504, 0.3652, -0.0038], ["H", "2i", 0.1128, 0.232, 0.1414], ["H", "2i", 0.1208, 0.7647, -0.0088], ["H", "2i", 0.1383, 0.2648, 0.485], ["H", "2i", 0.1254, 0.7979, 0.4867], ["H", "2i", 0.1868, 0.6036, 0.3064], ["H", "2i", 0.3546, 0.1143, 0.3725], ["H", "2i", 0.425, 0.3118, 0.9612], ["H", "2i", 0.4667, 0.1692, 0.0953], ["H", "2i", 0.4032, 0.453, 0.192], ["H", "2i", 0.4654, 0.8549, 0.0851], ["O", "2i", 0.0229, 0.9629, 0.6862], ["N", "2i", 0.0635, 0.9495, 0.2141], ["N", "2i", 0.3277, 0.9363, 0.6678], ["Br", "2i", 0.1905, 0.5287, 0.7391]], "relaxed_in": "r²SCAN+rVV10", "starting_structure": "a measured one from the Crystallography Open Database"}, "values": {"mean_charges_e": {"C": 0.18, "H": 0.06, "O": -0.8, "N": -0.97, "Br": -0.1}, "charges_of_unlike_sites_e": {"C1": -0.01, "C2": 0.56, "C3": 1.0, "C4": 0.04, "C5": 0.02, "C6": 0.72, "C7": -0.13, "C8": -0.03, "C9": -0.02, "C10": -0.01, "C11": 0.01, "C12": 0.02, "H1": 0.02, "H2": 0.06, "H3": 0.05, "H4": 0.08, "H5": 0.06, "H6": 0.06, "H7": 0.12, "H8": 0.02, "H9": 0.06, "H10": 0.07, "H11": 0.05, "N1": -0.6, "N2": -1.34}, "mean_basin_volumes_Å3": {"C": 9.9, "H": 6.7, "O": 12.7, "N": 15.4, "Br": 36.2}}, "ground_state": {"method": "r²SCAN+rVV10", "program": "our DFT code", "energy_above_hull_meV_per_atom": 306, "magnetic_order": "none"}, "notes_on_the_results": {"notes": ["The remaining notes are on the crystal's structure and ground state.", "Its volume ends 8% smaller than in the measured structure from which it began. The calculation leaves out thermal and zero-point expansion."]}, "run_times": {"this_property": ["Our DFT code, r²SCAN+rVV10 single point with Bader charges (54 atoms, 80 k-points): 28 s on 16 vCPUs (AMD EPYC)."]}}